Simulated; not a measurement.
{"formula": "SrSb2", "space_group": "Cmm2", "property": "electric field gradients and quadrupole couplings", "method": {"name": "r²SCAN+rVV10", "program": "dft", "known_error": "In our tests on 74 crystals, 83 quadrupole couplings of various elements lay typically 10% from the measured ones, and within 25% four times in five, though small ones can be far off."}, "notes": ["The gradients are for atoms at rest. Vzz is the tensor's principal value of largest size. A coupling is the size of eQVzz/h, for the isotope's tabulated quadrupole moment Q (Stone, IAEA, INDC(NDS)-0833, 2021). A site's number counts its element's sites in the structure's order.", "Spin–orbit coupling is left out, which can move the gradients at and beside Sb. In our tests it moved some heavy elements' by next to nothing, and Bi's in Bi₂Se₃ by over half."], "caution": "Some of these results are doubtful; see the notes after them.", "values": {"sites": {"Sr": {"Vzz_1e21_V_per_m2": -2.58, "asymmetry": 0.42, "isotope": "87Sr", "quadrupole_coupling_size_MHz": 19.0, "highest_NQR_line_MHz": 3.12}, "Sb1": {"Vzz_1e21_V_per_m2": -36.0, "asymmetry": 0.37, "Vzz_axis": "along b", "isotope": "121Sb", "quadrupole_coupling_size_MHz": 473, "highest_NQR_line_MHz": 138}, "Sb2": {"Vzz_1e21_V_per_m2": -48.5, "asymmetry": 0.1, "Vzz_axis": "along b", "isotope": "121Sb", "quadrupole_coupling_size_MHz": 637, "highest_NQR_line_MHz": 191}, "Sb3": {"Vzz_1e21_V_per_m2": -44.3, "asymmetry": 0.02, "Vzz_axis": "along c", "isotope": "121Sb", "quadrupole_coupling_size_MHz": 581, "highest_NQR_line_MHz": 174}}}, "structure": {"cell": {"a": 4.3, "b": 18.25, "c": 4.843}, "sites": [["Sr", "4e", 0, 0.1429, 0], ["Sb", "2a", 0, 0, 0.4929], ["Sb", "2b", 0, 0.5, 0.0817], ["Sb", "4e", 0, 0.3041, 0.5009]], "relaxed_in": "r²SCAN+rVV10", "starting_structure": "a calculated one from the Alexandria database"}, "ground_state": {"method": "r²SCAN+rVV10", "program": "dft", "energy_above_hull_meV_per_atom": 18, "magnetic_order": "none"}, "notes_on_the_results": {"notes": ["By Löwdin's projections, Sb1's p orbital along the axis of Vzz holds 1.40 electrons, and the two across it 0.98 each on average; Sb2's p orbital along the axis of Vzz holds 1.47 electrons, and the two across it 0.98 each on average; Sb3's p orbital along the axis of Vzz holds 1.45 electrons, and the two across it 0.99 each on average. These counts move charge from anions to cations, so they compare only between sites with like neighbours, and to about 0.03 electron. In our tests such counts followed large changes of a gradient, but not always those of about 10%.", "At Sr, a coarser mesh of k-points may change the gradient by up to a quarter, or by 0.04 × 10²¹ V/m² where it is small.", "The remaining notes are on the crystal's structure and ground state.", "The crystal lies 18 meV per atom above another structure of this formula, one from the Materials Project in space group P2_1/m."]}, "run_times": {"this_property": ["r²SCAN+rVV10 single point with electric field gradients, 2 runs (6 atoms): 11 s (1,050 k-points) and 16 s (2,240 k-points) on 16 vCPUs (AMD EPYC).", "r²SCAN+rVV10 single point (6 atoms, 450 k-points): 67 s on 4 vCPUs (Intel Xeon).", "Together these used 12 vCPU-minutes."]}}